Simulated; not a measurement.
{"formula": "LiScNiSi", "space_group": "F-43m", "property": "orbital make-up of the electronic states", "method": {"name": "r²SCAN, with Löwdin's projections of the states", "program": "our DFT code", "known_error": "In our tests on 61 crystals, our DFT code and VASP agreed within 0.05 eV on a centre and 1 point on a share nine times in ten, but another choice of orbitals often changes a share by 10 to 60% of itself, and typically moves a centre by 0.1 eV, or by 0.3 for an early metal's d and 0.7 for a metal's p."}, "notes": ["Our DFT code projects the states on free atoms' orbitals, made orthogonal by Löwdin's method, and our own script averages over energy, so counts and shares are approximate.", "A shell's centre is the mean energy of the middle 80% of its filled states, over all its element's atoms, and its marks are the means around their 10% and 90% points. Its count includes its share of the bonds, so a formally empty shell has one too.", "Energies are from the valence-band top, and states are counted down to −12 eV, or −17 for Sc 3d and Si 3p. A shell may have gaps between its marks, so its centre is a mean and needn't be a level. Weight in a distant band can pull a mark far out, and the centre too.", "The shares of the highest filled and the lowest empty state are means over any states that are degenerate with them. Those within 0.3 eV can differ, since a flatter band nearby can outweigh that state.", "The rest of the states lies in shells that aren't named, such as most elements' outer s, or in no orbital, as between the atoms. Most metals' empty p shells aren't projected on, so their neighbours' counts and shares take in part of that weight.", "The d shell of Sc is wide enough to take in part of the neighbours' states, so its weight in the filled states can be too high.", "The remaining notes are on the crystal's structure and ground state.", "In an intermetallic compound, boride, carbide or silicide of a transition metal, the gap in r²SCAN can be too wide as well as too narrow."], "structure": {"cell": {"a": 5.938}, "sites": [["Li", "4a", 0, 0, 0], ["Sc", "4c", 0.25, 0.25, 0.25], ["Ni", "4b", 0.5, 0.5, 0.5], ["Si", "4d", 0.75, 0.75, 0.75]], "relaxed_in": "r²SCAN", "starting_structure": "a calculated one from the Open Quantum Materials Database"}, "values": {"filled_shells": {"Sc 3d": {"electrons_per_atom": 2.1, "centre_eV": -2.02, "lower_mark_eV": -5.5, "upper_mark_eV": -0.4}, "Ni 3d": {"electrons_per_atom": 8.9, "centre_eV": -2.05, "lower_mark_eV": -3.2, "upper_mark_eV": -1.1}, "Si 3p": {"electrons_per_atom": 3.6, "centre_eV": -2.97, "lower_mark_eV": -4.8, "upper_mark_eV": -0.8}}, "shares_within_0.3_eV_of_the_valence_band_top_percent": {"Sc 3d": 60, "Si 3p": 15, "Ni 3d": 12, "the rest": 12}, "shares_within_0.3_eV_of_the_conduction_band_bottom_percent": {"Sc 3d": 42, "Ni 3d": 34, "Si 3p": 12, "the rest": 12}, "shares_of_the_highest_filled_state_percent": {"Sc 3d": 70, "Si 3p": 13, "Ni 3d": 5, "the rest": 12}, "shares_of_the_lowest_empty_state_percent": {"Ni 3d": 41, "Sc 3d": 35, "Si 3p": 12, "the rest": 12}}, "ground_state": {"method": "r²SCAN", "program": "our DFT code", "energy_above_hull_meV_per_atom": 26, "magnetic_order": "none"}, "run_times": {"this_property": ["Our DFT code, r²SCAN single point with density of states (4 atoms, 9×9×9 k-mesh, 16×16×16 k-mesh for the density of states): 12 s on 4 vCPUs (Intel Xeon)."]}}